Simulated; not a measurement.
{"formula": "Cs3KZn2H8", "space_group": "P-3m1", "property": "effective masses", "method": {"name": "r²SCAN without spin–orbit coupling or phonons, as the bare bands' conductivity masses, averaged over each edge's carriers at 300 K", "program": "The DFT code and BoltzTraP2 26.3.1", "known_error": "In our tests against HSE06 with spin–orbit coupling, r²SCAN's mean masses were 8% off for the electrons of 12 semiconductors and 13% off for the holes of nine, which were mostly too light."}, "notes": ["A carrier's mass is the harmonic mean over directions.", "The distance to the next band is the least at one k-point, among the states within 0.1 eV of the edge.", "The remaining notes are on the crystal's structure and ground state.", "The gap in r²SCAN is typically 20 to 30% too narrow, by our tests."], "values": {"electron_mass_mₑ": 0.53, "electron_masses_by_direction_mₑ": {"in the ab plane": 0.56, "along c": 0.48}, "electron_density_of_states_mass_mₑ": 0.84, "effective_density_of_conduction_states_at_300_K_per_cm3": 1.9e+19, "conduction_bottom_at": "K", "distance_to_the_next_conduction_band_eV": 0.38, "hole_mass_mₑ": 1.5, "hole_masses_by_direction_mₑ": {"in the ab plane": 4.1, "along c": 0.66}, "hole_density_of_states_mass_mₑ": 1.9, "effective_density_of_valence_states_at_300_K_per_cm3": 6.7e+19, "valence_top_at": "Γ", "distance_to_the_next_valence_band_eV": 0.32}, "structure": {"cell": {"a": 6.314, "c": 8.366}, "sites": [["Cs", "1a", 0, 0, 0], ["Cs", "2d", "1/3", "2/3", 0.3089], ["K", "1b", 0, 0, 0.5], ["Zn", "2d", "1/3", "2/3", 0.7586], ["H", "2d", "1/3", "2/3", 0.9519], ["H", "6i", 0.192, 0.808, 0.6863]], "relaxed_in": "r²SCAN", "starting_structure": "a calculated one from the Alexandria database"}, "ground_state": {"method": "r²SCAN", "program": "dft", "energy_above_hull_meV_per_atom": 21, "magnetic_order": "none"}, "run_times": {"this_property": ["r²SCAN single point with band energies, 2 runs (14 atoms, 36 k-points): 12 s (bands at 33 k-points) and 13 s (bands at 31 k-points) on 4 vCPUs (Intel Xeon).", "r²SCAN single point with band energies, 4 runs (14 atoms, 36 k-points): from 7 s (bands at 158 k-points) to 20 s (bands at 320 k-points) on 16 vCPUs (Intel Xeon), summing to 56 s.", "BoltzTraP2, band interpolation and Boltzmann transport (14 atoms, 6 bands, 435 irreducible k-points): 33 s on 4 vCPUs (Intel Xeon).", "Together these used 19 vCPU-minutes."]}}